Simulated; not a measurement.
{"formula": "Sb2Te2Se", "space_group": "R3m", "property": "Raman spectrum", "method": {"name": "harmonic modes at Γ, from force constants by displacements in r²SCAN+rVV10, and Born charges and Raman tensors by perturbation theory in r²SCAN, with Placzek's formula for a powder's areas at 532 nm and 300 K, off resonance", "program": "The DFT code, with our own scripts for the modes, their symmetries and their areas", "known_error": "In our tests on 40 insulators, half of 110 measured Raman lines were met within 1.4%, and nine in ten within 7%."}, "notes": ["Strongest means of largest area. Widths aren't calculated, and a narrow line may stand taller.", "Only a few kinds of bond are examined in naming a mode's motion, so it may also stretch others.", "Polar modes are given at their transverse frequencies, with only the Raman area that is scattered within about 15 cm⁻¹ of those. Their longitudinal and oblique waves scatter at other frequencies, and are left out of the lines, the total and the shares.", "The values leave out spin–orbit coupling.", "The remaining notes are on the crystal's structure and ground state.", "The ground state's two gaps alone don't show whether spin–orbit coupling has inverted the bands.", "Without spin–orbit coupling, a narrow gap in r²SCAN+rVV10 of a compound of Sb, Te, Hg or Tl can be too wide as well as too narrow.", "With spin–orbit coupling a gap in r²SCAN+rVV10 is usually too narrow, unless the bands are inverted, so it needn't be nearer the real one than the gap without."], "caution": "Some of these results are doubtful; see the notes after them.", "structure": {"cell": {"a": 4.202, "c": 30.187}, "sites": [["Sb", "3a", 0, 0, 0], ["Sb", "3a", 0, 0, 0.1995], ["Te", "3a", 0, 0, 0.3906], ["Te", "3a", 0, 0, 0.5986], ["Se", "3a", 0, 0, 0.8178]], "relaxed_in": "r²SCAN+rVV10", "starting_structure": "a calculated one from the Alexandria database"}, "values": {"lines_allowed_by_symmetry": 8, "strongest_line_cm-1": null, "strongest_line_percent_of_area": null, "strongest_line_efficiency_1e-9_per_cm_per_sr": null, "total_efficiency_1e-9_per_cm_per_sr": null, "lines": [{"frequency_cm-1": 48, "symmetry": "E", "area_percent_of_strongest": null, "kinetic_energy_and_motion": "Sb 73%, Te 27%"}, {"frequency_cm-1": 57, "symmetry": "E", "area_percent_of_strongest": null, "kinetic_energy_and_motion": "Sb 48%, Se 33%, Te 19%; stretches Sb–Te"}, {"frequency_cm-1": 74, "symmetry": "A1", "area_percent_of_strongest": null, "kinetic_energy_and_motion": "Sb 40%, Te 37%, Se 23%"}, {"frequency_cm-1": 108, "symmetry": "E", "area_percent_of_strongest": null, "kinetic_energy_and_motion": "Te 79%"}, {"frequency_cm-1": 120, "symmetry": "A1", "area_percent_of_strongest": null, "kinetic_energy_and_motion": "Te 75%, Se 17%; stretches Sb–Te"}, {"frequency_cm-1": 123, "symmetry": "E", "area_percent_of_strongest": null, "kinetic_energy_and_motion": "Se 38%, Te 31%, Sb 31%"}, {"frequency_cm-1": 164, "symmetry": "A1", "area_percent_of_strongest": null, "kinetic_energy_and_motion": "Sb 53%, Se 28%, Te 19%; stretches Sb–Te"}, {"frequency_cm-1": 182, "symmetry": "A1", "area_percent_of_strongest": null, "kinetic_energy_and_motion": "Sb 58%, Te 24%, Se 18%; stretches Sb–Te"}], "optical_modes_by_where_symmetry_allows_them": {"Raman and infrared": "4A1 + 4E"}, "mean_electronic_permittivity": 32.56}, "ground_state": {"method": "r²SCAN+rVV10", "program": "dft", "energy_above_hull_meV_per_atom": 30, "magnetic_order": "none"}, "notes_on_the_results": {"notes": ["In r²SCAN+rVV10 the least direct gap is only 0.53 eV, under our limit of 0.7 eV, below which a response of third order depends strongly on the gap, and may not be converged. So the lines' areas are unsettled, and nothing that rests on them counts as a value.", "Its lines under 50 cm⁻¹ aren't counted among the strongest, in the shares or in the efficiencies. They lie close to the laser's own line, and their areas go nearly as the inverse square of an unsure frequency. As calculated, and in percent of the strongest line above 50 cm⁻¹, the area is 3 at 48 cm⁻¹.", "By the unsettled areas, the line of largest area above 50 cm⁻¹, at 123 cm⁻¹ and of symmetry E, has an efficiency of 1646100 × 10⁻⁹ per cm and steradian, and 58% of the area of all the transverse lines above 50 cm⁻¹. Together, they have 2830289 × 10⁻⁹ per cm and steradian.", "For the three strongest lines above 50 cm⁻¹ by the unsettled areas, the sites with at least 15% of the kinetic energy are: Se (38%), Te1 (26%) and Sb1 (25%) in the E line at 123 cm⁻¹; Te1 (33%), Se (23%), Sb1 (20%) and Sb2 (20%) in the A1 line at 74 cm⁻¹; Sb1 (39%), Te1 (23%), Sb2 (19%) and Se (18%) in the A1 line at 182 cm⁻¹. An element's sites are numbered in the structure's order.", "With a least direct gap of only 0.53 eV in r²SCAN+rVV10, the Raman strengths are rough, and in our test a gap of 1.2 eV gave ZnO the wrong strongest line. They grow fast as a gap narrows, so any error in the gap shows in them, and a laser of 2.33 eV that is near the real gap, or above it, gives other strengths, by resonance.", "A separate calculation of its harmonic spectrum, by frozen waves, found no imaginary mode at its own wavevectors.", "The remaining notes are on the crystal's structure and ground state.", "The crystal lies 30 meV per atom above another structure of this formula, a measured one (COD 9007591) in space group R-3m."]}, "run_times": {"this_property": ["r²SCAN+rVV10 finite-difference Γ-point phonons with their ground state, 2 runs (5 atoms): 41 s (338 k-points) and 2.4 min (1,058 k-points) on 16 vCPUs (AMD EPYC).", "r²SCAN DFPT permittivity and Born charges with their ground state (5 atoms, 338 k-points, 1,728-point k-mesh for the density and further k-points of its own for the field's response): 80 s on 16 vCPUs (AMD EPYC).", "r²SCAN DFPT Raman tensors and χ⁽²⁾ with their ground state (5 atoms, 6×6×6 k-mesh, 20×20×20 k-mesh for the density and further k-points of its own for the field's response): 18 min on 16 vCPUs (AMD EPYC).", "Together these used 5.9 vCPU-hours."]}}